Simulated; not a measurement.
{"formula": "YAl7N8", "space_group": "Cm", "property": "band gap", "method": {"name": "HSE06, without phonons or spin–orbit coupling, but for the values that name the coupling", "program": "dft"}, "notes": ["Whether the gap is direct is left open, since the calculated cell is nearly 4 copies of a smaller one, whose bands it folds together."], "values": {"band_gap_eV": 4.53, "gap_type": null, "least_direct_gap_eV": null, "band_gap_with_spin_orbit_eV": 4.53}, "structure": {"cell": {"a": 10.182, "b": 6.377, "c": 7.505, "beta": 132.21}, "sites": [["Y", "2a", 0, 0, 0], ["Al", "2a", 0.0957, 0, 0.6747], ["Al", "2a", 0.5066, 0, 0.017], ["Al", "2a", 0.5782, 0, 0.6701], ["Al", "4b", 0.2526, 0.2555, 0.5069], ["Al", "4b", 0.3453, 0.2474, 0.1841], ["N", "2a", 0.219, 0, 0.0078], ["N", "2a", 0.285, 0, 0.6752], ["N", "2a", 0.7011, 0, 0.0124], ["N", "2a", 0.7467, 0, 0.6391], ["N", "4b", 0.0348, 0.2706, 0.1953], ["N", "4b", 0.4445, 0.2547, 0.5126]], "relaxed_in": "r²SCAN", "starting_structure": "an ordered model of a disordered alloy, made by putting other elements into a structure from the Materials Project or the Crystallography Open Database and relaxing it with the learned potential PET-OMat"}, "ground_state": {"method": "r²SCAN", "program": "dft", "energy_above_hull_meV_per_atom": 152, "band_gap_eV": 3.78, "magnetic_order": "none"}, "notes_on_the_results": {"notes": ["Spin–orbit coupling doesn't change the gap in r²SCAN on this structure, and so is taken not to change HSE06's."], "on_the_method": {"known_error": "In our tests on crystals other than halides to which it gave 4 to 6 eV, HSE06 missed 14 measured band gaps by 0.4 eV on average, nearly always too narrow, and 28 edges of absorption by as much, either way."}}, "run_times": {"this_property": ["HSE06 single point with band energies (16 atoms, 3×3×3 k-mesh, bands at 5 k-points): 15 s on 16 vCPUs (AMD EPYC).", "r²SCAN+SOC single point with band energies (16 atoms, 45 k-points, with a search for the band edges over many further k-points): 18 s on 16 vCPUs (AMD EPYC).", "Together these used 8.8 vCPU-minutes.", "Of these, the runs added for a study of the band edges with spin–orbit coupling (methods run: r²SCAN+SOC) used 4.8 vCPU-minutes.", "A calculation may also rest on runs that weren't added for it."]}}